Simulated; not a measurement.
{"conductor": "W (bcc)", "boundary": "Σ3 (111)[1-10] symmetric tilt boundary", "disorientation_deg": 60.0, "guest": "F", "series": ["The resistance that guests add to the Σ3 (111)[1-10] symmetric tilt boundary of W (bcc)", "The resistance that F adds to conductors' grain boundaries"], "method": "Landauer transmission at zero bias between two semi-infinite perfect crystals, from plane-wave PAW DFT in our DFT code, in r²SCAN, PBEsol, LAK (the meta-GGA of Lebeda, Aschebrock and Kümmel) and PBEsol+SOC (with spin–orbit coupling), all on one structure. The junction's potential comes from a slab of 54 atoms, with about 15 Å or more of each crystal, k-points that span 38 Å or more, a Gaussian smearing of 0.1 eV and no search for lower electronic states. Each crystal's potential comes from a bulk run of its own. The plane waves fade out smoothly around 570 eV in r²SCAN, 510 eV in PBEsol, 570 eV in LAK and 510 eV in PBEsol+SOC. The conductance per area, G, is averaged over the electrons' energies at 300 K, with the atoms at rest, and is summed over 1,553 inequivalent k-points in r²SCAN, which the program refined. With G₁ and G₂ the perfect crystals' ballistic conductances, the specific resistance is 1/G − (1/G₁ + 1/G₂)/2, a formula that takes the arriving electrons' directions to be randomised. 1 fΩ m² is 10⁻¹⁵ Ω m². Those sizes and methods are of the cell with 5.75 guests per nm². The clean boundary has the same cutoffs, in its own repeat.", "structure_found_by": "The clean boundary is flat, ordered and at 0 K. 3,312 trials on interatomic potentials, ranked by the learned potential PET-MAD, proposed its forms. r²SCAN relaxed the best in a periodic bicrystal, whose boundaries are about 14 Å apart, and this is the lowest that ended soundly, or the simplest that ties with it. It was then set between two perfect crystals at r²SCAN's lattice, which were held at the offset of that bicrystal's grains, and r²SCAN relaxed the 20 Å between them again, in a slab with about 7 Å or more of each. At 1.44 guests per nm², a learned potential proposed the guest's sites, r²SCAN relaxed 11 of them, and the lowest sound one was taken. Each denser cell starts from that site in a smaller repeat, with no new search, so it needn't be the lowest form at its coverage, and whether it would form wasn't calculated. Every cell was relaxed as a bicrystal with guests at one of its two boundaries, whose grains could part and slide, and then between perfect crystals as the clean one was. The guests are an ordered array, and not a random one. The dilute guest had no moment over 0.1 μB, so no cell has spin.", "tests": "On 15 ordered grain boundaries in 11 conductors, 25 Å of each crystal in the slab changed the resistance by at most 0.5%. Relaxing a region about 10 Å thicker around each of those boundaries changed its resistance by at most 2%. As a second code, SIESTA with TBtrans repeated 200 of our smaller ordered boundaries in PBEsol, on the same structures and by the same formula. Of those, 95 had a guest, and 183 were drawn at random. It gave no result on 2 more. Our DFT code's whole resistance differed from SIESTA's by a median 1.3%, and by at most 20%. In seven null tests, in which the guest was the host's own atom in a shaken supercell, the resistance came within 1.5% of the clean boundary's, and our margin for a real change is twice that. Without the refined run, what the guests add in the main method moved by a median 0.2% of the clean boundary's resistance, and by at most 3%, in 51 cells of 19 cases. A null test at copper's coherent twin was then 3.6% off, so without that run the margin is 7% at a boundary that reflects under a tenth.", "lab_check": "We found no usable measurement of what a known amount of an impurity adds to a boundary's resistance. On elemental metals' clean boundaries this method missed its lab check, as in earlier studies, since real polycrystals resisted up to several times as much.", "the_dilute_site": {"about": "In r²SCAN, PBEsol and RPBE, on r²SCAN's structures, scaled to each method's lattice, at a fixed length and at 0 K. A negative energy favours the boundary over the guest's lowest site in the bulk. In 20 tests, twice the area moved such an energy by about 0.04 eV on average (3 to 6% of the mean size), and by 0.2 eV at most. The lab check above isn't of these energies.", "sort": "an added atom", "distance_from_the_boundary's_plane_A": 0.0, "segregation_energy_eV": {"r²SCAN": -3.06, "PBEsol": -2.79, "RPBE": -2.6}}, "by_coverage": [{"guests_per_nm2": 1.44, "guests'_spacing_along_their_rows_and_between_those_A": [9.0, 7.7], "doubts": ["Some of these results are doubtful; see the notes after them."], "results": {"r²SCAN": {"specific_resistance_fOhm_m2": 1.35, "conductance_per_fOhm_m2": 0.3948, "perfect_crystal's_ballistic_conductance_per_fOhm_m2": 0.845, "percent_of_channels_reflected": 53.3, "program's_estimate_of_the_k_sum's_error_in_the_conductance_percent": 0.9}, "PBEsol": {"specific_resistance_fOhm_m2": 1.27, "conductance_per_fOhm_m2": 0.4254, "perfect_crystal's_ballistic_conductance_per_fOhm_m2": 0.928, "percent_of_channels_reflected": 54.2, "program's_estimate_of_the_k_sum's_error_in_the_conductance_percent": 0.9}, "LAK": {"specific_resistance_fOhm_m2": 1.54, "conductance_per_fOhm_m2": 0.345, "perfect_crystal's_ballistic_conductance_per_fOhm_m2": 0.737, "percent_of_channels_reflected": 53.2, "program's_estimate_of_the_k_sum's_error_in_the_conductance_percent": 0.7}, "PBEsol+SOC": {"specific_resistance_fOhm_m2": 1.37, "conductance_per_fOhm_m2": 0.3789, "perfect_crystal's_ballistic_conductance_per_fOhm_m2": 0.79, "percent_of_channels_reflected": 52.0, "program's_estimate_of_the_k_sum's_error_in_the_conductance_percent": 0.9}}, "clean_boundary's_specific_resistance_fOhm_m2": {"r²SCAN": 1.47, "PBEsol": 1.41, "LAK": 1.67, "PBEsol+SOC": 1.44}, "added_resistance_fOhm_m2": {"r²SCAN": -0.12, "PBEsol": -0.14, "LAK": -0.13, "PBEsol+SOC": -0.07}, "added_as_percent_of_the_clean": {"r²SCAN": -8, "PBEsol": -10, "LAK": -8, "PBEsol+SOC": -5}, "agreement": "All 4 methods with a value have it lower the resistance, by 5% to 10%.", "in_r²SCAN": {"guest's_neighbours_within_1.25_times_its_shortest_bonds_A": {"W": [2.25, 2.25, 2.26, 2.26, 2.38, 2.5]}, "widening_over_the_clean_boundary_A": 0.07, "grains'_slide_from_the_start_A": 0.0, "largest_change_in_a_distance_under_3.5_A_from_the_start_A": 0.24, "guest's_Bader_charge_e": -0.82}, "notes_on_the_results": {"doubts": ["In r²SCAN and PBEsol and LAK and PBEsol+SOC this cell or the clean one lacks the second, refined self-consistent run, so their difference is less sure."]}}, {"guests_per_nm2": 2.87, "guests'_spacing_along_their_rows_and_between_those_A": [4.5, 7.8], "doubts": ["Some of these results are doubtful; see the notes after them."], "results": {"r²SCAN": {"specific_resistance_fOhm_m2": 1.38, "conductance_per_fOhm_m2": 0.3897, "perfect_crystal's_ballistic_conductance_per_fOhm_m2": 0.845, "percent_of_channels_reflected": 53.9, "program's_estimate_of_the_k_sum's_error_in_the_conductance_percent": 0.7}, "PBEsol": {"specific_resistance_fOhm_m2": 1.3, "conductance_per_fOhm_m2": 0.4212, "perfect_crystal's_ballistic_conductance_per_fOhm_m2": 0.93, "percent_of_channels_reflected": 54.7, "program's_estimate_of_the_k_sum's_error_in_the_conductance_percent": 0.9}, "LAK": {"specific_resistance_fOhm_m2": 1.61, "conductance_per_fOhm_m2": 0.3367, "perfect_crystal's_ballistic_conductance_per_fOhm_m2": 0.736, "percent_of_channels_reflected": 54.3, "program's_estimate_of_the_k_sum's_error_in_the_conductance_percent": 0.7}, "PBEsol+SOC": {"specific_resistance_fOhm_m2": 1.48, "conductance_per_fOhm_m2": 0.3651, "perfect_crystal's_ballistic_conductance_per_fOhm_m2": 0.792, "percent_of_channels_reflected": 53.9, "program's_estimate_of_the_k_sum's_error_in_the_conductance_percent": 0.9}}, "clean_boundary's_specific_resistance_fOhm_m2": {"r²SCAN": 1.47, "PBEsol": 1.41, "LAK": 1.67, "PBEsol+SOC": 1.44}, "added_resistance_fOhm_m2": {"r²SCAN": -0.09, "PBEsol": -0.11, "LAK": -0.06, "PBEsol+SOC": 0.03}, "added_as_percent_of_the_clean": {"r²SCAN": -6, "PBEsol": -8, "LAK": -4, "PBEsol+SOC": 2}, "agreement": "The change is within our margin of 3% in some of the methods.", "in_r²SCAN": {"guest's_neighbours_within_1.25_times_its_shortest_bonds_A": {"W": [2.05, 2.15, 2.26, 2.48]}, "widening_over_the_clean_boundary_A": 0.17, "grains'_slide_from_the_start_A": 0.4, "largest_change_in_a_distance_under_3.5_A_from_the_start_A": 0.54, "guest's_Bader_charge_e": -0.8}, "notes_on_the_results": {"doubts": ["From its start at the searched site the grains slid by 0.4 Å, and neighbours' distances changed by up to 0.5 Å. So the boundary has changed its form, and the added resistance includes that.", "The methods differ by more than twofold on what the guest adds, so its size is unsettled.", "In r²SCAN and PBEsol and LAK and PBEsol+SOC this cell or the clean one lacks the second, refined self-consistent run, so their difference is less sure."]}}, {"guests_per_nm2": 5.75, "guests'_spacing_along_their_rows_and_between_those_A": [4.5, 3.9], "doubts": ["Some of these results are doubtful; see the notes after them."], "results": {"r²SCAN": {"specific_resistance_fOhm_m2": 1.78, "conductance_per_fOhm_m2": 0.338, "perfect_crystal's_ballistic_conductance_per_fOhm_m2": 0.845, "percent_of_channels_reflected": 60.0, "program's_estimate_of_the_k_sum's_error_in_the_conductance_percent": 0.7}, "PBEsol": {"specific_resistance_fOhm_m2": 1.66, "conductance_per_fOhm_m2": 0.3653, "perfect_crystal's_ballistic_conductance_per_fOhm_m2": 0.93, "percent_of_channels_reflected": 60.7, "program's_estimate_of_the_k_sum's_error_in_the_conductance_percent": 1.0}, "LAK": {"specific_resistance_fOhm_m2": 1.97, "conductance_per_fOhm_m2": 0.3007, "perfect_crystal's_ballistic_conductance_per_fOhm_m2": 0.737, "percent_of_channels_reflected": 59.2, "program's_estimate_of_the_k_sum's_error_in_the_conductance_percent": 0.8}, "PBEsol+SOC": {"specific_resistance_fOhm_m2": 1.85, "conductance_per_fOhm_m2": 0.321, "perfect_crystal's_ballistic_conductance_per_fOhm_m2": 0.793, "percent_of_channels_reflected": 59.5, "program's_estimate_of_the_k_sum's_error_in_the_conductance_percent": 0.8}}, "clean_boundary's_specific_resistance_fOhm_m2": {"r²SCAN": 1.47, "PBEsol": 1.41, "LAK": 1.67, "PBEsol+SOC": 1.44}, "added_resistance_fOhm_m2": {"r²SCAN": 0.3, "PBEsol": 0.25, "LAK": 0.29, "PBEsol+SOC": 0.41}, "added_as_percent_of_the_clean": {"r²SCAN": 21, "PBEsol": 18, "LAK": 18, "PBEsol+SOC": 28}, "agreement": "All 4 methods with a value have it raise the resistance, by 18% to 28%.", "in_r²SCAN": {"guest's_neighbours_within_1.25_times_its_shortest_bonds_A": {"W": [2.07, 2.12, 2.38, 2.53, 2.58]}, "widening_over_the_clean_boundary_A": 0.27, "grains'_slide_from_the_start_A": 0.54, "largest_change_in_a_distance_under_3.5_A_from_the_start_A": 0.61, "guest's_Bader_charge_e": -0.8}, "notes_on_the_results": {"doubts": ["From its start at the searched site the grains slid by 0.5 Å, and neighbours' distances changed by up to 0.6 Å. So the boundary has changed its form, and the added resistance includes that.", "In r²SCAN and PBEsol and LAK and PBEsol+SOC this cell or the clean one lacks the second, refined self-consistent run, so their difference is less sure."]}}], "the_boundary": {"about": "In r²SCAN, for the clean boundary in the periodic bicrystal. A bond joins atoms within 3.83 Å. An atom is disturbed if its neighbours lie, as a root mean square, over a tenth of the shortest bond from their places in either grain.", "lattice_constants_A": [3.169, 3.169, 3.169], "energy_J_m2": 2.584, "excess_volume_A3_per_A2": 0.36, "repeat's_area_A2": 17.4, "the_boundary's_plane_is": "a mirror", "disturbed_atoms_per_nm2": 28.7, "net_bonds_missing_per_nm2": 23.0, "shortest_distances_A": {"bicrystal": {"W–W": 2.49}, "bulk": {"W–W": 2.74}}}, "structure_at_5.75_guests_per_nm2": {"guest's_place_among_the_atoms_between_counted_from_0": 11, "repeat_in_the_plane_A": [[4.4816, 0.0, 0.0], [2.2408, 3.8812, 0.0]], "lower_crystal": {"fills_the_heights_below_A": 4.294, "vectors_A": [[2.2408, -3.8812, 0.0], [4.4816, 0.0, 0.0], [2.2408, -1.2937, 0.9148]], "atoms_A": [["W", 2.243, 1.332, 7.496]]}, "atoms_between_A": [["W", 2.243, 1.332, 4.749], ["W", 4.484, 0.038, 5.666], ["W", 4.484, 2.625, 6.574], ["W", 2.244, 1.331, 7.492], ["W", 4.485, 0.037, 8.421], ["W", 4.486, 2.627, 9.331], ["W", 2.246, 1.328, 10.222], ["W", 4.487, 0.042, 11.184], ["W", 4.49, 2.615, 12.036], ["W", 2.244, 1.338, 12.891], ["W", 2.267, 3.843, 14.067], ["F", 4.399, 2.903, 14.547], ["W", 2.273, 0.896, 15.529], ["W", 4.526, 2.039, 16.421], ["W", 2.276, 3.388, 17.236], ["W", 2.28, 0.789, 18.205], ["W", 4.52, 2.091, 19.123], ["W", 2.28, 3.38, 20.037], ["W", 2.279, 0.798, 20.947], ["W", 4.52, 2.091, 21.874], ["W", 2.279, 3.387, 22.778], ["W", 2.28, 0.799, 23.696]], "upper_crystal": {"fills_the_heights_above_A": 24.153, "vectors_A": [[-2.2408, 3.8812, 0.0], [-4.4816, 0.0, 0.0], [-2.2408, 1.2937, 0.9148]], "atoms_A": [["W", 4.521, 2.093, 21.866]]}}, "run_times": ["r²SCAN relaxation between two leads, in our DFT code, 2 runs (37 to 38 atoms): 25 to 199 s each on 16 vCPUs (AMD EPYC, AMD EPYC 9755).", "r²SCAN relaxation of a bicrystal and its third vector, in our DFT code, 2 runs (120 to 121 atoms): 12 to 22 s each on one H100.", "r²SCAN relaxation between two leads, in our DFT code, 2 runs (75 to 149 atoms): 21 to 48 s each on one H100.", "r²SCAN transmission in our DFT code, 2 runs (107 to 213 atoms): 190 to 467 s each on one H100.", "PBEsol transmission in our DFT code, 2 runs (107 to 213 atoms): 136 to 393 s each on one H100.", "LAK transmission in our DFT code, 2 runs (107 to 213 atoms): 208 to 536 s each on one H100.", "PBEsol+SOC transmission in our DFT code, 4 runs (53 to 213 atoms): 52 to 6,164 s each on one H100.", "r²SCAN transmission in our DFT code, 2 runs (53 to 54 atoms): 648 to 1,840 s each on 16 vCPUs (AMD EPYC 9755, Intel Xeon).", "PBEsol transmission in our DFT code, 2 runs (53 to 54 atoms): 259 to 2,392 s each on 16 vCPUs (Intel Xeon, Intel Xeon Platinum 8488C).", "LAK transmission in our DFT code, 2 runs (53 to 54 atoms): 334 to 1,948 s each on 16 vCPUs (AMD EPYC 9755, Intel Xeon).", "r²SCAN relaxation of a bicrystal and its third vector, in our DFT code, 4 runs (30 to 61 atoms): 30 to 2,149 s each on 16 vCPUs (Intel Xeon)."]}